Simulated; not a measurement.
{"formula": "MgInF3", "space_group": "C2/m", "property": "Seebeck coefficient against doping and temperature", "of": {"carriers": "holes"}, "method": {"name": "Boltzmann equation at a constant relaxation time, on r²SCAN's bands with spin–orbit coupling and without rVV10", "program": "The DFT code and BoltzTraP2 26.3.1", "known_error": "In our only tests with gaps over 1 eV in r²SCAN, on three oxides and TiCoSb, whose gaps reach 2.2 eV, it fell short of all 14 measured coefficients, typically by a third."}, "notes": ["BoltzTraP2 interpolated the bands from 583 k-points that symmetry leaves distinct, and misses further points near the edges by about 1 meV.", "Each mass is that of one parabolic band with as many holes and the same conductivity or Seebeck coefficient.", "The values without an axis are for grains of all orientations side by side. In so low a symmetry the axes are the conductivity's principal ones, which are found anew at each doping and temperature.", "While one sign of carrier conducts, the coefficient depends on how the relaxation time changes with energy, and not on its length. The second set of values has scattering in proportion to the density of states, which in doped crystals missed measurements by more, nearly always falling short, and sometimes had the wrong sign.", "Doping only moves the Fermi level in the static crystal's bands, which is crude at 10²¹ per cm³. Phonon drag and polarons are left out, and whether the crystal can be so doped or so heated isn't calculated.", "The remaining notes are on the crystal's structure and ground state.", "The gap of a halide in r²SCAN+rVV10 is typically 25 to 35% too narrow, by our tests."], "caution": "Some of these results are doubtful; see the notes after them.", "values": {"net_doping_per_cm3": [1e+18, 1e+19, 1e+20, 1e+21], "seebeck_coefficient_microvolt_per_K": {"300 K": [661, 464, 269, 97], "600 K": [740, 541, 344, 153], "900 K": [777, 578, 380, 184]}, "seebeck_coefficient_with_scattering_by_density_of_states_microvolt_per_K": {"300 K": [602, 404, 216, 75], "600 K": [699, 501, 305, 125], "900 K": [748, 549, 352, 163]}, "seebeck_coefficient_by_axis_microvolt_per_K": {"best conducting": {"300 K": [665, 467, 273, 98], "600 K": [742, 543, 346, 154], "900 K": [778, 580, 382, 186]}, "second": {"300 K": [663, 465, 272, 103], "600 K": [741, 542, 345, 151], "900 K": [771, 573, 374, 175]}, "third": {"300 K": [621, 423, 228, 66], "600 K": [707, 509, 313, 137], "900 K": [765, 566, 370, 185]}}, "conductivity_over_relaxation_time_1e18_per_ohm_m_s": {"300 K": [0.019, 0.19, 1.9, 18], "600 K": [0.017, 0.17, 1.7, 16], "900 K": [0.015, 0.15, 1.5, 14]}, "conductivity_over_relaxation_time_by_axis_1e18_per_ohm_m_s": {"best conducting": {"300 K": [0.046, 0.46, 4.6, 43], "600 K": [0.042, 0.42, 4.2, 39], "900 K": [0.038, 0.38, 3.7, 35]}, "second": {"300 K": [0.0071, 0.071, 0.7, 6.7], "600 K": [0.0065, 0.065, 0.64, 6.1], "900 K": [0.0057, 0.057, 0.57, 5.3]}, "third": {"300 K": [0.0048, 0.048, 0.45, 2.7], "600 K": [0.0031, 0.031, 0.3, 2.4], "900 K": [0.0025, 0.025, 0.24, 2.1]}}, "fermi_level_below_the_valence_band_top_eV": {"300 K": [-0.13, -0.07, -0.01, 0.09], "600 K": [-0.32, -0.2, -0.08, 0.07], "900 K": [-0.53, -0.35, -0.17, 0.03]}, "conductivity_mass_in_electron_masses": {"300 K": [1.5, 1.5, 1.5, 1.6], "600 K": [1.6, 1.6, 1.7, 1.8], "900 K": [1.8, 1.8, 1.9, 2.0]}, "seebeck_mass_in_electron_masses": {"300 K": [3.7, 3.7, 3.7, 3.5], "600 K": [3.4, 3.4, 3.3, 3.1], "900 K": [3.0, 3.0, 3.0, 2.8]}, "highest_power_factor_over_relaxation_time_1e10_W_per_m_K2_s": {"300 K": 19, "600 K": 38, "900 K": 48}, "doping_at_that_power_factor_per_cm3": {"300 K": 4e+20, "600 K": 8e+20, "900 K": 1e+21}, "seebeck_coefficient_at_that_power_factor_microvolt_per_K": {"300 K": 153, "600 K": 171, "900 K": 184}, "gap_of_these_bands_eV": 2.48}, "structure": {"cell": {"a": 9.688, "b": 3.886, "c": 8.736, "beta": 105.75}, "sites": [["Mg", "4i", 0.1296, 0, 0.4344], ["In", "4i", 0.3538, 0, 0.15], ["F", "4i", 0.0815, 0, 0.6466], ["F", "4i", 0.1574, 0, 0.2267], ["F", "4i", 0.3429, 0, 0.5394]], "relaxed_in": "r²SCAN+rVV10", "starting_structure": "a calculated one from the Alexandria database"}, "ground_state": {"method": "r²SCAN+rVV10", "program": "dft", "energy_above_hull_meV_per_atom": 94, "magnetic_order": "none"}, "notes_on_the_results": {"notes": ["The bands have a gap of 2.48 eV, against a gap of 2.50 eV without spin–orbit coupling.", "Within 0.3 eV of their top, the valence bands have maxima at a point near k = (0.02, 0.33, −0.02) (2 valleys). Here k is in the reciprocal axes of the conventional cell. Valleys with a barrier of under 15 meV between them count as one.", "The highest power factor is sought among the dopings of 10¹⁷ to 10²¹ per cm³ that give the coefficient the carriers' own sign, and leave the Fermi level within 0.5 eV of the gap. At 900 K it is still rising at one of those limits."]}, "run_times": {"this_property": ["r²SCAN single point, 2 runs (10 atoms): 9 s (60 k-points) and 18 s (240 k-points) on 4 vCPUs (AMD EPYC).", "r²SCAN single point with band energies, 3 runs (10 atoms, 60 k-points): from 7 s (bands at 30 k-points) to 18 s (bands at 114 k-points) on 4 vCPUs (AMD EPYC), summing to 36 s.", "r²SCAN+SOC single point with band energies, 3 runs (10 atoms, 60 k-points): from 8 s (bands at 69 k-points) to 43 s (bands at 292 k-points) on 16 vCPUs, summing to 86 s.", "BoltzTraP2, band interpolation and Boltzmann transport (10 atoms, 4 bands, 583 irreducible k-points): 7 s on 4 vCPUs (AMD EPYC).", "BoltzTraP2, band interpolation and search for valleys (10 atoms, 4 bands, 583 irreducible k-points): 4 s on 4 vCPUs (AMD EPYC).", "Together these used 28 vCPU-minutes."]}}